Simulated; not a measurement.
{"title": "A matched pair for the selective deposition of ZrO₂: Zr(NMe₂)₄, with no inhibitor, on W(110) and on SiO₂", "precursor": "Zr(NMe₂)₄ [tetrakis(dimethylamido)zirconium]", "series": ["Selective deposition: Zr(NMe₂)₄ [tetrakis(dimethylamido)zirconium], with no inhibitor, on two surfaces. The first is each member in turn, and the second is amorphous SiO₂ with 4.1 OH per nm²", "Selective deposition: each precursor, with no inhibitor, on two surfaces. The first is bare W(110), and the second is amorphous SiO₂ with 4.1 OH per nm²"], "method": "Plane-wave PAW DFT, on periodic slabs. Learned potentials quenched any glass and proposed the poses and paths, and r²SCAN+rVV10 refined the lowest, so it gives the structures, bond lengths and charges. The other functionals' energies are single points on those structures, with hybrids only where the slab has a gap. A lower pose or path may exist, and only a few sorts of first reaction were searched.", "known_errors": "Such calculations failed our test of whether they predict a measured selectivity. A kinetic rule, which we fixed beforehand, turned their energies into a call of growth on one surface, on the other, or with no selectivity. It was right for 22 of 50 published cases (44%), where always saying “no selectivity” is right for 25. Of the 25 selective cases it got 6 and had 3 backwards, and it called 9 of the other 25 selective. Where all the functionals agreed it was right for 19 of 38. On 24 further cases it got 11, as does that same guess. This tests the slabs, the energies and that rule together, and says nothing of any one energy's accuracy. The simpler comparisons of rates that are given here weren't tested themselves, and neither they nor the methods' agreement should be read as a forecast of whether or where a film grows. Each surface is one small, ideal patch, which is taken to stay as it is. A rate is that of the most reactive site that was found, however scarce, so a face with few such sites can seem as reactive as one with many. Steps, grain boundaries, dirt, later reactions, the precursor's decomposition in the gas and the growth of nuclei are left out, so a ratio of first steps' rates isn't a film's selectivity. This method's transition states missed our check against measurements: r²SCAN+rVV10 put 18 of 19, mostly of small molecules on silicon and metals, lower against the gas than experiments do, and was off by 0.38 eV on average (76% of their mean size, or 3.7 decades in a rate at 250 °C), and rev-vdW-DF2 by 0.30 eV (59%). A second check judged r²SCAN+rVV10's mean errors by pass marks that we fixed beforehand. Its measurements are mostly of small molecules, and its desorptions mostly of weakly bound ones, near 200 K. The 55 free-energy barriers to desorption from metals were 22% off, mostly too high, which passes, but is no better than guessing one value for all (rev-vdW-DF2 was 30% off, mostly too low, and misses). Without Au and Ag r²SCAN+rVV10's error is 32%, which would miss. The 31 on bare oxides and graphite were 18% off, which passes (rev-vdW-DF2 was 29% off, and misses). The 20 prefactors of desorption were 1.5 decades off, mostly too high, which only just passes, but is no better than guessing one value for all. The 16 free-energy barriers to a first reaction on metals were 26% off, mostly too low, which misses (rev-vdW-DF2 was 26% off, mostly too low, and misses). The 14 free-energy barriers to a layer's decomposition on metals were 51% off, mostly too high, which misses, and is no better than guessing one value for all (rev-vdW-DF2 was 50% off, and misses). The worst was four times too high, in a perfect layer that left its fragments no free site, and 3 more layers gave no value. The 10 chances that a precursor reacts at a collision were 4.2 decades off, too high in 8, which misses, and is no better than guessing one value for all (rev-vdW-DF2 was 4.0 decades off, too high in 8, and misses). About half of those references are our estimates from the dose that saturates a face, whereas the calculation is for its best site. The 12 chances that H₂ or CH₄ reacts at a collision with a metal were 1.6 decades off, too high in 12, which passes (rev-vdW-DF2 was 1.0 decades off, too high in 10, and passes). The 43 full layers' densities were 27% off, which misses. On metals the outcome was right for 42 of 43 molecules that react on heating, and 18 of 27 that leave whole, which misses. Another 5 of its slowest cases hadn't ended. No rate was checked for a precursor of Mo, Ru or Hf, on a native oxide, or for any precursor on a layer. The SiO₂ slab isn't in its lowest form. The values here count from the slab as it was prepared, unless they say otherwise.", "definitions": "Energies are electronic ones, in eV, with no zero-point term. A binding energy, a top and a reaction energy count from the surface and the molecule apart, and are negative where they lie lower. A reaction's top is its highest saddle, or what stands in for one, and its products may lie higher still. Its barrier is that top above the whole molecule's bound state, as it's given. No barrier was searched between that state and the gas or a path's start, so the desorption barrier is taken as the binding's size. A reaction's values are those of the site where its path was followed, and its product may lie lower at another. A table of the fastest reaction's rates takes each method's own fastest at each temperature. A star marks what is bound to the surface, and ·H a molecule or ligand that has taken up a hydrogen.", "rates": {"about": "Rates are by transition-state theory, from each named method's energies on r²SCAN+rVV10's structures, with a value for each temperature. The spread is the range of the methods' logarithms. rev-vdW-DF2 and optB88-vdW are close kin, so their agreement shows little. Gases are ideal, with their translation, rigid rotation, symmetry number and spin. Calculated vibrations are r²SCAN+rVV10's harmonic ones, of the whole molecule and of the surface's light atoms that it engages. A small imaginary one counts as real, and any under 50 cm⁻¹ is raised to that. Estimated vibrations come from a rule of ours, which turns a gas's rigid motions into soft vibrations and is fitted to calculated ones, so their prefactors are only typical ones. On 919 calculated states, most of them outside that fit, it misses the free energy's thermal part by 12% on average (about 13-fold in a rate at 280 °C), and by far more with bulky ligands, so it's shifted to match a like calculated state where there is one. Every site is taken to cover 0.2 nm², to match the calculated one, to ignore its neighbours and to trap each molecule that strikes it while it's empty. Desorption follows from that by detailed balance. “At once” marks a constant over kT/h, about 10¹³ s⁻¹, where this theory fails and no spread is given. A reaction's rate is how fast an unreacted site is converted for good, if that were its only reaction. A product can fall back until its by-product leaves, or until a further step uses it up, which is assumed to take a second. Only the time that a site spends unreacted is counted, so a rate can exceed that step's. A reaction with no barrier, whose product lies below the bound molecule, is taken straight from the gas, with no wait as that molecule, so its rate is an upper limit. An H atom that splits off an arriving molecule on a metal is assumed not to return. The rate includes the wait for a molecule, so it can't exceed the collisions, and methods that all reach that limit may still differ on the barrier. Tunnelling, other conformers and a weakly bound molecule's free gliding are left out, so the spread isn't the whole error. These are single steps on an ideal face, and not rates of growth.", "celsius": [150, 250, 350], "pressures_Pa": {"precursor": 10}}, "surfaces": {"W(110)": {"is": "bare W(110)", "work_function_eV": {"r²SCAN+rVV10": 4.99}}, "SiO₂": {"is": "amorphous SiO₂ with 4.1 OH per nm²", "note": "This is one patch of 1.5 nm² of one glass, whose sites differ from each other and from other patches'. It has strained small rings, and hollows about 5 Å deep.", "slab's_band_edges_from_the_vacuum_eV": {"r²SCAN+rVV10": {"highest_filled": -8.15, "lowest_empty": -1.93}, "HSE06-D3(BJ)": {"highest_filled": -9.09, "lowest_empty": -1.75}}}}, "precursor_on_the_clean_surfaces": {"W(110)": {"cell": "1.13 nm², 64 atoms before the gas, 3×3 k-points and 510 eV", "whole_molecule": {"held_by": "3 bonds between its Zr and the face's W and 3 bonds between its N and the face's W", "shortest_distances_Å": {"its Zr to the face's W": 2.99, "its N to the face's W": 2.27}, "its_most_stretched_bond": "Zr–N, by 8%", "bader_charge_of_the_bound_molecule_e": -0.42, "binding_energy_eV": {"r²SCAN+rVV10": -4.17, "rev-vdW-DF2": -3.57, "optB88-vdW": -3.51, "spread": "0.66 eV (16%)"}, "vibrations": "calculated", "desorption": {"log10_prefactor_per_second_at_250_C": 24.2, "log10_rate_constant_per_second": {"r²SCAN+rVV10": [-25.2, -15.7, -9.4], "rev-vdW-DF2": [-18.1, -10.0, -4.5], "optB88-vdW": [-17.4, -9.4, -4.1], "spread": [7.8, 6.3, 5.3]}}}, "fastest_reaction_by_r²SCAN+rVV10_at_250_C": {"equation": "Zr(NMe₂)₄ → C₈H₂₃N₄Zr* + H*, by C–H scission", "doubts": ["Some of these results are doubtful; see the notes after them."], "sort": "scission of one of its C–H bonds", "lengths_at_its_top_Å": {"C–H, parting": 1.48}, "bader_charge_of_the_gas's_atoms_at_its_end_e": -1.43, "barrier_eV": {"r²SCAN+rVV10": 0.39, "rev-vdW-DF2": 0.37, "optB88-vdW": 0.43, "spread": "0.06 eV (15%)"}, "top_eV": {"r²SCAN+rVV10": -3.78, "rev-vdW-DF2": -3.21, "optB88-vdW": -3.09, "spread": "0.69 eV (18%)"}, "reaction_energy_eV": {"r²SCAN+rVV10": -5.18, "rev-vdW-DF2": -4.41, "optB88-vdW": -4.19, "spread": "0.99 eV (19%)"}, "vibrations": "calculated", "log10_prefactor_per_second_at_250_C": 13.2, "notes_on_the_results": {"doubts": ["Its reaction energy is that of a lower form of the product, to which no way was calculated."]}}, "log10_rate_of_the_fastest_reaction_per_site_per_second": {"r²SCAN+rVV10": [4.2, 4.1, 4.1], "rev-vdW-DF2": [4.2, 4.1, 4.1], "optB88-vdW": [4.2, 4.1, 4.1], "spread": [0.0, 0.0, 0.0]}, "other_reactions": [{"equation": "Zr(NMe₂)₄ → Zr(NMe₂)₃* + NMe₂*", "doubts": ["Some of these results are doubtful; see the notes after them."], "r²SCAN+rVV10": {"top_eV": -3.72, "reaction_energy_eV": -4.42}, "notes_on_the_results": {"doubts": ["At 250 °C its product mostly falls back.", "One of its bonds parts where no saddle was located, so its saddle is that of another stage.", "On its path the molecule comes near its periodic image, so the values include that contact."]}}]}}, "comparison": {"about": "These are calculated steps on ideal slabs, and no forecast of whether or where a film grows, even where the methods agree. A rule that we built on such steps called 22 of 50 published cases of selective deposition rightly (44%), where always saying “no selectivity” gets 25. What follows comes from the same states as the rates above. The precursor's uptake is how often an empty site gains it for at least a second. Where the bound molecule stays that long, every collision is assumed to count, less any that a calculated saddle before that state turns back. Otherwise it's the collisions times the chance of its likeliest reaction that leaves its central atom there. It has a range where a product can fall back or carry that atom off, or where the whole molecule, if it ignored its neighbours, would fill most sites but leaves within a second, as the further step that uses that state up takes a second or no time. Where r²SCAN+rVV10 has a by-product leave within that second, its calculated exit is the further step, and gives no range.", "log10_of_the_precursor's_uptake_on_W(110)_over_that_on_SiO₂": {"r²SCAN+rVV10": [0.0, 0.0, 0.0], "rev-vdW-DF2": [0.0, 0.0, 0.0], "optB88-vdW": [0.0, 0.0, 0.0], "spread": [0.0, 0.0, 0.0]}, "at_250_C": "By r²SCAN+rVV10, on W(110) the precursor binds by 4.2 eV and stays, and is assumed to be taken up at every collision, which is an upper limit, as any barrier on its way in is left out. On SiO₂ the precursor is taken up by reacting (O–H* + Zr(NMe₂)₄ → O–Zr(NMe₂)₃* + HNMe₂, with further changes of bonds), at about 10^4 s⁻¹. On SiO₂ DFT didn't search for a barrier on the way to that path's start, so the rate may be too high. Its calculated uptake is within tenfold on the two by all 3 methods. It's over 1 s⁻¹ on both by all 3 methods."}, "run_times": {"about": "Measured hours of all the calculations that this pair draws on, most of which other records share. A card is a GPU.", "programs": ["dft", "dft", "PET-MAD-S 1.6.0", "simple-dftd3 1.7"], "r²SCAN+rVV10": {"core_hours": 644.43}, "rev-vdW-DF2": {"core_hours": 27.55}, "optB88-vdW": {"core_hours": 29.58}, "HSE06-D3(BJ)": {"core_hours": 6.29}, "ωB97M-V": {"core_hours": 11.18, "card_hours": 0.01}, "searches, and other runs": {"core_hours": 128.21, "card_hours": 0.06}}}